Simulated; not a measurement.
{"formula": "Hf2IrSi2", "space_group": "Immm", "property": "electric field gradients and quadrupole couplings", "method": {"name": "r²SCAN", "program": "dft", "known_error": "These runs use's own PAW data, which differ from the ground state's."}, "notes": ["The gradients are for atoms at rest. Vzz is the tensor's principal value of largest size. A coupling is the size of eQVzz/h, for the isotope's tabulated quadrupole moment Q (Stone, IAEA, INDC(NDS)-0833, 2021).", "Spin–orbit coupling is left out, which can move the gradients at and beside Hf and Ir. In our tests it moved some heavy elements' by next to nothing, and Bi's in Bi₂Se₃ by over half."], "caution": "Some of these results are doubtful; see the notes after them.", "values": {"sites": {"Hf": {"Vzz_1e21_V_per_m2": -2.85, "asymmetry": 0.44, "isotope": "177Hf", "quadrupole_coupling_size_MHz": 232, "highest_NQR_line_MHz": 48.7}, "Ir": {"Vzz_1e21_V_per_m2": 11.0, "asymmetry": 0.11, "Vzz_axis": "along b", "isotope": "191Ir", "quadrupole_coupling_size_MHz": 218, "highest_NQR_line_MHz": 109}, "Si": {"Vzz_1e21_V_per_m2": 2.5, "asymmetry": 0.46}}}, "structure": {"cell": {"a": 3.769, "b": 5.283, "c": 8.151}, "sites": [["Hf", "4i", 0, 0, 0.2931], ["Ir", "2b", 0, 0.5, 0.5], ["Si", "4g", 0, 0.2763, 0]], "relaxed_in": "r²SCAN", "starting_structure": "a calculated one from the Alexandria database"}, "ground_state": {"method": "r²SCAN", "program": "dft", "energy_above_hull_meV_per_atom": 45, "magnetic_order": "none"}, "notes_on_the_results": {"notes": ["By Löwdin's projections in the DFT code, Ir's d orbitals hold 8.03 electrons, and dxy + dx²−y² − (dxz + dyz)/2 − dz² is +0.10, with z along the axis of Vzz. These counts move charge from anions to cations, so they compare only between sites with like neighbours, and to about 0.03 electron. A positive imbalance makes Vzz more positive, but uneven p orbitals, which aren't counted, often outweigh it.", "The gradient at Ir is less sure than the known error says.", "At Hf and Si, a coarser mesh of k-points may change the gradient by up to a quarter, or by 0.04 × 10²¹ V/m² where it is small.", "The remaining notes are on the crystal's structure and ground state.", "The crystal lies 45 meV per atom above another structure of this formula, one from Alexandria in space group P4/mbm."]}, "run_times": {"this_property": ["r²SCAN single point with electric field gradients (5 atoms, 5,184 k-points): 43 s on 4 vCPUs (Intel Xeon).", "r²SCAN single point with electric field gradients on a coarser k-mesh as a check (5 atoms, 2,304 k-points): 23 s on 4 vCPUs (Intel Xeon).", "r²SCAN single point (5 atoms, 1,080 k-points): 14 s on 4 vCPUs (AMD EPYC).", "Together these used 5.3 vCPU-minutes."]}}